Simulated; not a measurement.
{"formula": "SrCoCuGe2", "space_group": "I-4m2", "property": "relaxed structure and formation energy", "method": {"name": "r²SCAN", "program": "dft", "known_error": "On magnetic metals in our tests, it missed measured formation enthalpies by 0.08 eV per atom and volumes by 2% on average. Its competing phases and elements may have used any of our builds. Put on one zero, their energies agreed within 0.13 meV per atom in nine of ten, but about one magnetic run in fifty ended in another state."}, "notes": ["A learned potential took the relaxation's first steps, and DFT finished it. No distortion of lower symmetry was looked for, except any that an order of spins or orbitals brings, so the crystal may be unstable against one.", "The hull is built from a list of measured and predicted phases of these elements, in the same method. Most of those were relaxed by a learned potential and then loosely by DFT, which in a few left the potential's cell as it was.", "In our tests the cohesive energies of 22 transition metals missed by 0.4 eV per atom on average, and a compound carries its elements' errors in proportion.", "The states at the Fermi level are averaged over about 0.1 eV.", "Our list of phases has no other structure of this formula, so none was compared.", "r²SCAN puts the magnetic metals Cr, Fe and Co too low in energy beside many of their compounds, so one that has been made can seem unstable, most of all where that element is among its competing phases. In our tests, the formation energies of CoSb, Co₂P, Zr₂Co, HfCo₂, FeGe, FeSi and Cr₃Si lay about 0.1 to 0.2 eV per atom above measured ones, but those of Pt's alloys with Cr or Fe (CrPt₃, FePt, FePt₃ and Fe₃Pt) lay about as far below.", "r²SCAN can give a metal moments that are too large, or that the real one lacks, and can choose the wrong order."], "values": {"formation_energy_eV_per_atom": -0.355, "energy_above_hull_meV_per_atom": 40, "cohesive_energy_eV_per_atom": 3.99, "band_gap_eV": 0.0, "states_at_fermi_level_per_eV_per_atom": 0.47, "unenhanced_sommerfeld_coefficient_mJ_per_K2_per_mol_of_atoms": 1.11, "density_g_per_cm3": 6.48, "volume_Å3_per_atom": 18.21, "magnetic_order": "antiferromagnetic", "kind_of_order_is_decided_in_this_method": true, "net_moment_μB_per_formula_unit": 0.0, "dimensions_of_bonding": 3, "is_polar": false, "nearest_neighbours_Å": {"Co–Ge": 2.42, "Cu–Ge": 2.42, "Sr–Ge": 3.26}, "neighbours": {"Sr": "8 Ge at 3.26 Å, 4 Co at 3.34 Å and 4 Cu at 3.34 Å [2 more Ge at 3.83 Å]", "Co": "4 Ge at 2.42 Å, 4 Cu at 2.95 Å and 4 Sr at 3.34 Å", "Cu": "4 Ge at 2.42 Å, 4 Co at 2.95 Å and 4 Sr at 3.34 Å", "Ge": "2 Co at 2.42 Å, 2 Cu at 2.42 Å, 1 Ge at 2.78 Å and 4 Sr at 3.26 Å [1 more Sr at 3.83 Å]"}, "lowest_mixture_of_other_formulas": [{"formula": "Sr2CuGe3", "space_group": "Fmmm", "share_of_atoms": 0.4, "formation_energy_eV_per_atom": -0.617, "structure_is_from": "Alexandria"}, {"formula": "SrCu2Ge2", "space_group": "I4/mmm", "share_of_atoms": 0.333, "formation_energy_eV_per_atom": -0.403, "structure_is_from": "the Materials Project"}, {"formula": "CoGe", "space_group": "Pnma", "share_of_atoms": 0.133, "formation_energy_eV_per_atom": -0.104, "structure_is_by_analogy": true}, {"formula": "Co", "share_of_atoms": 0.133}], "energy_above_that_mixture_meV_per_atom": 40}, "structure": {"cell": {"a": 4.175, "c": 10.446}, "sites": [["Sr", "2a", 0, 0, 0], ["Co", "2c", 0, 0.5, 0.25], ["Cu", "2d", 0, 0.5, 0.75], ["Ge", "4e", 0, 0, 0.367]], "relaxed_in": "r²SCAN", "before_relaxation": {"source": "a calculated one from the Alexandria database", "space_group": "I-4m2", "cell": {"a": 4.2, "c": 10.457}, "sites": [["Sr", "2a", 0, 0, 0], ["Co", "2c", 0, 0.5, 0.25], ["Cu", "2d", 0, 0.5, 0.75], ["Ge", "4e", 0, 0, 0.3646]]}}, "notes_on_the_results": {"notes": ["The formation energy is relative to fcc Sr (ferromagnetic in r²SCAN, unlike the real metal; the moments lower that metal by about 8 meV per Sr atom), ferromagnetic fcc Co (lower in r²SCAN than its usual form), fcc Cu and diamond Ge."]}, "run_times": {"relaxation_and_ground_state": ["The learned potential PET-OMat, first guess at the structure, which DFT may not use (5 atoms): 8 s on 4 vCPUs (AMD EPYC).", "r²SCAN single point, 7 runs: from 10 s (5 atoms, 512 k-points, light settings) to 36 s (10 atoms, 256 k-points, spin-polarised, light settings) on 4 vCPUs (AMD EPYC), summing to 2.6 min.", "r²SCAN single point, 2 runs (10 atoms, spin-polarised): 16 s (560 k-points) and 21 s (288 k-points, light settings) on 16 vCPUs (AMD EPYC).", "r²SCAN relaxation (5 atoms, 400 k-points, spin-polarised, 5 steps): 22 s on 4 vCPUs (AMD EPYC).", "r²SCAN relaxation (10 atoms, 200 k-points, spin-polarised, 5 steps): 25 s on 16 vCPUs (AMD EPYC).", "r²SCAN single point with band energies (10 atoms, 560 k-points, bands at 207 k-points, spin-polarised): 50 s on 16 vCPUs (AMD EPYC).", "Together these used 42 vCPU-minutes."]}}